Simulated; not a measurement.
{"series": "Mo in place of the oxide's cation at the interface, for monoclinic HfO₂ between electrodes, by the electrode", "what_changes": "the electrode", "about": "These values are gathered from the members' own records, and the series may have further members that aren't given here. A pair of members is compared in the methods that have both. The methods disagree on it if two put it in opposite orders, each by more than any stated margin, and it's otherwise too close to tell if one is within that margin. Signs are counted likewise. A percentage is null where the mean size is within the margin. Agreement between methods doesn't show that they're right.", "quantities": [{"quantity": "the formation energy at the electrode's Fermi level, with atoms from their elements, in eV", "methods_and_checks": ["Plane-wave PAW DFT, with waves that fade out about a cutoff of 510 eV and end at 561, a shifted 2×2×1 k-mesh and 0.2 eV of Gaussian smearing, extrapolated to none. The meta-GGA r²SCAN relaxed all the atoms, and so did the screened hybrid HSE06 for a defect that was put over 3.5 Å into the oxide. The other values, with the meta-GGA LAK's and the GGA PBEsol's, are single points on r²SCAN's structures. Each functional's last run had a search for lower electronic states, and a free spin unless a note says otherwise. A hybrid gives the oxide the widest gap of these, and is the least suited to the metal. Against 10 measured barriers for electrons, in stacks with stoichiometric interfaces, HSE06 was 1.34 eV off on average (42% of their size), mostly too low. That failed our check, as it did no better between like cases than predicting no change. Against 8 measured barriers for electrons, in stacks with oxidised interfaces, HSE06 was 0.80 eV off on average (25% of their size), mostly too low. That failed our check, as it did no better between like cases than predicting no change. A defect's shift of the barrier had the measured sign in 9 of 9 cases in HSE06, as a median over sites, though 7 of those medians were under 0.1 eV. No formation energy or size of a shift was checked. The members also differ in their sites' own bonding. Each stack has its own density, of 6 to 11 × 10¹³ defects per cm², and no energy is corrected to a lone defect."], "members": [{"member": "Mo(110) with 5.6 more O per nm², on the oxide's (010) face, 3.2 Å from the electrode's outer plane at interface 1, in the monoclinic HfO₂, where Hf91 had seven O", "HSE06": 5.45, "LAK": 5.13, "r²SCAN": 5.53, "PBEsol": 5.54}, {"member": "Mo(110), on the oxide's (010) face, 2.2 Å from the electrode's outer plane at interface 1, where Hf84 had five O and one Mo", "note": "In r²SCAN the bonding also changed over 5 Å from the defect (Mo68–O76, O76–Hf89 and Mo71–O76), which is particular to this model, and the bands' shifts include that dipole. Atoms there moved by up to 1.7 Å, so in another cell the energy could differ by half an eV or more. The barrier's shift is this form's, and not the defect's in general. In r²SCAN another form, in which no atom has left its site, is 0.55 eV higher, and at this cell's density shifts it by +0.40 eV instead of +0.24.", "HSE06": 3.87, "LAK": 3.39, "r²SCAN": 3.77, "PBEsol": 3.56}], "agreement": {"margin": 0.05, "all methods": {"on_each_member's_sign": {"agree": 2, "disagree": 0}, "on_each_pair's_order": {"agree": 1, "disagree": 0}}, "LAK against HSE06": {"on_each_member's_sign": {"agree": 2, "disagree": 0}, "on_each_pair's_order": {"agree": 1, "disagree": 0}, "mean_difference": -0.4, "mean_absolute_difference_as_percent_of_the_mean_size": 8.6, "mean_absolute_difference_in_changes_between_members_as_percent_of_their_mean_size": 10.1}, "r²SCAN against HSE06": {"on_each_member's_sign": {"agree": 2, "disagree": 0}, "on_each_pair's_order": {"agree": 1, "disagree": 0}, "mean_difference": -0.01, "mean_absolute_difference_as_percent_of_the_mean_size": 1.9, "mean_absolute_difference_in_changes_between_members_as_percent_of_their_mean_size": 11.4}, "PBEsol against HSE06": {"on_each_member's_sign": {"agree": 2, "disagree": 0}, "on_each_pair's_order": {"agree": 1, "disagree": 0}, "mean_difference": -0.11, "mean_absolute_difference_as_percent_of_the_mean_size": 4.3, "mean_absolute_difference_in_changes_between_members_as_percent_of_their_mean_size": 25.3}}}, {"quantity": "the shift of the electron barrier at the nearer interface, scaled in proportion to 10¹⁴ defects per cm², in eV", "methods_and_checks": ["Plane-wave PAW DFT, with waves that fade out about a cutoff of 510 eV and end at 561, a shifted 2×2×1 k-mesh and 0.2 eV of Gaussian smearing, extrapolated to none. The meta-GGA r²SCAN relaxed all the atoms, and so did the screened hybrid HSE06 for a defect that was put over 3.5 Å into the oxide. The other values, with the meta-GGA LAK's and the GGA PBEsol's, are single points on r²SCAN's structures. Each functional's last run had a search for lower electronic states, and a free spin unless a note says otherwise. A hybrid gives the oxide the widest gap of these, and is the least suited to the metal. Against 10 measured barriers for electrons, in stacks with stoichiometric interfaces, HSE06 was 1.34 eV off on average (42% of their size), mostly too low. That failed our check, as it did no better between like cases than predicting no change. Against 8 measured barriers for electrons, in stacks with oxidised interfaces, HSE06 was 0.80 eV off on average (25% of their size), mostly too low. That failed our check, as it did no better between like cases than predicting no change. A defect's shift of the barrier had the measured sign in 9 of 9 cases in HSE06, as a median over sites, though 7 of those medians were under 0.1 eV. No formation energy or size of a shift was checked. The members also differ in their sites' own bonding. Each stack has its own density, of 6 to 11 × 10¹³ defects per cm², and no energy is corrected to a lone defect."], "members": [{"member": "Mo(110) with 5.6 more O per nm², on the oxide's (010) face, 3.2 Å from the electrode's outer plane at interface 1, in the monoclinic HfO₂, where Hf91 had seven O", "HSE06": 0.04, "LAK": 0.04, "r²SCAN": 0.03, "PBEsol": 0.0}, {"member": "Mo(110), on the oxide's (010) face, 2.2 Å from the electrode's outer plane at interface 1, where Hf84 had five O and one Mo", "note": "In r²SCAN the bonding also changed over 5 Å from the defect (Mo68–O76, O76–Hf89 and Mo71–O76), which is particular to this model, and the bands' shifts include that dipole. Atoms there moved by up to 1.7 Å, so in another cell the energy could differ by half an eV or more. The barrier's shift is this form's, and not the defect's in general. In r²SCAN another form, in which no atom has left its site, is 0.55 eV higher, and at this cell's density shifts it by +0.40 eV instead of +0.24.", "HSE06": 0.3, "LAK": 0.26, "r²SCAN": 0.26, "PBEsol": 0.21}], "agreement": {"margin": 0.02, "all methods": {"on_each_member's_sign": {"agree": 1, "disagree": 0, "too_close_to_tell": 1}, "on_each_pair's_order": {"agree": 1, "disagree": 0}}, "LAK against HSE06": {"on_each_member's_sign": {"agree": 2, "disagree": 0}, "on_each_pair's_order": {"agree": 1, "disagree": 0}, "mean_difference": -0.02, "mean_absolute_difference_as_percent_of_the_mean_size": 11.8, "mean_absolute_difference_in_changes_between_members_as_percent_of_their_mean_size": 15.4}, "r²SCAN against HSE06": {"on_each_member's_sign": {"agree": 2, "disagree": 0}, "on_each_pair's_order": {"agree": 1, "disagree": 0}, "mean_difference": -0.025, "mean_absolute_difference_as_percent_of_the_mean_size": 14.7, "mean_absolute_difference_in_changes_between_members_as_percent_of_their_mean_size": 11.5}, "PBEsol against HSE06": {"on_each_member's_sign": {"agree": 1, "disagree": 0, "too_close_to_tell": 1}, "on_each_pair's_order": {"agree": 1, "disagree": 0}, "mean_difference": -0.065, "mean_absolute_difference_as_percent_of_the_mean_size": 38.2, "mean_absolute_difference_in_changes_between_members_as_percent_of_their_mean_size": 19.2}}}]}